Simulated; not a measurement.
{"material": "amorphous Ga₀.₈Sc₀.₂O₁.₅ on 4H-SiC", "family": "amorphous insulators on GaN and silicon carbide", "design": {"channel": "4H-SiC", "host": "Ga", "guest": "Sc", "share": 0.2, "nitrogen": 0}, "what": "one periodic stack of amorphous Ga₀.₈Sc₀.₂O₁.₅ and 4H-SiC(0001), with two interfaces", "formula": "Ga35Sc9C120H24O78Si120", "method": "Quenched from the melt with the learned potential PET-MAD, and partly relaxed in r²SCAN with the channel's inner planes held. The barriers use this stack's line-up, HSE06 edges for the channel, and dielectric-dependent PBE0 edges for the vibrating glass. The channel is two mirrored halves, whose backs are capped with hydrogen and face each other across a gap.", "check_against_measurements": {"summary": "Barriers for holes were compared with 18 photoemission values from three groups, mostly of simple oxides on GaN. A change of insulator within one group's values was 0.63 eV off, against 1.03 eV for predicting no change, but among the metal oxides alone it was hardly better than predicting no change. Barriers for electrons failed the same check (1.6 eV off, no better than no change), and oxynitrides, the interface's own dipole and the other properties are unchecked.", "properties": {"barrier for holes": {"bar": "missed, with an error in a change of 0.63 eV, where 0.5 was allowed and predicting no change gives 1.03", "least_change_taken_as_resolved": "0.65 eV"}}, "failed": {"barrier for electrons": "an error in a change of 1.63 eV, against a bar of 0.50 and 1.60 for predicting no change"}}, "known_limit": "Against 12 measured cases on GaN and SiC, ten of this method's conduction edges were within about 0.8 eV, as often high as low. MgO's was about 3 eV too low, and that of an oxide of Al and Ti 1.5 eV too high. So a change in the barrier for electrons between insulators was no better than predicting none.", "caveats": ["By our own rule, a cell is partly crystallised if its cations' strongest Bragg peak is over half a perfect crystal's. Glassy ones have 0.15 to 0.4 of it, and some lie between.", "The hybrid's gaps of these glasses can miss those of real films by about 2 eV either way. Silica's is 9.9 eV against a measured 8.9 (Afanas'ev and Stesmans, 2000), and MgO's barriers on GaN are 2.3 eV for holes and 0.1 for electrons, against a measured 1.2 and 2.8 (Supardan and colleagues, 2019)."], "quench_ps": 14.1, "partly_crystallised": false, "strongest_bragg_peak_of_the_cations": 0.319, "barriers_ev": {"electrons": -0.8, "holes": 2.811}, "r2scan_gap_at_one_k_point_ev": 1.784, "largest_force_left_ev_angstrom": 0.748, "structure_from_learned_potential": {"lattice_angstrom": [[9.228, 5.328, 0.0], [-9.228, 5.328, 0.0], [0.0, 0.0, 45.611]], "sites_fractional": [["Si", 0.9979, 0.5016, 0.5998], ["Si", 0.1645, 0.8345, 0.6001], ["Si", 0.0007, 0.9999, 0.6017], ["Si", 0.1657, 0.3358, 0.602], ["Si", 0.3298, 0.6685, 0.6012], ["Si", 0.331, 0.1691, 0.6034], ["Si", 0.4984, 0.5045, 0.6018], ["Si", 0.665, 0.8325, 0.6001], ["Si", 0.4988, 0.0017, 0.6015], ["Si", 0.6642, 0.3364, 0.601], ["Si", 0.831, 0.6689, 0.6009], ["Si", 0.8311, 0.1664, 0.6001], ["C", 0.1653, 0.6681, 0.5866], ["C", 0.3327, 0.0027, 0.5881], ["C", 0.1653, 0.169, 0.5881], ["C", 0.3313, 0.5019, 0.5877], ["C", 0.4982, 0.8339, 0.5873], ["C", 0.4966, 0.336, 0.588], ["C", 0.6648, 0.667, 0.5869], ["C", 0.8326, 0.0002, 0.5873], ["C", 0.6654, 0.1683, 0.5872], ["C", 0.832, 0.5026, 0.587], ["C", 0.9982, 0.8338, 0.5867], ["C", 0.9981, 0.3334, 0.5874], ["Si", 0.1666, 0.667, 0.5454], ["Si", 0.3334, 0.0009, 0.5463], ["Si", 0.1667, 0.1672, 0.5464], ["Si", 0.333, 0.5001, 0.546], ["Si", 0.4994, 0.8333, 0.5458], ["Si", 0.4989, 0.3337, 0.5463], ["Si", 0.6662, 0.6664, 0.5456], ["Si", 0.8334, 1.0, 0.5458], ["Si", 0.6663, 0.1668, 0.5458], ["Si", 0.8331, 0.5007, 0.5457], ["Si", 0.9996, 0.8334, 0.5456], ["Si", 0.9997, 0.333, 0.5457], ["C", 0.1667, 0.5, 0.5319], ["C", 0.3333, 0.8333, 0.5319], ["C", 0.1667, 1.0, 0.5319], ["C", 0.3333, 0.3333, 0.5319], ["C", 0.5, 0.6667, 0.5319], ["C", 0.5, 0.1667, 0.5319], ["C", 0.6667, 0.5, 0.5319], ["C", 0.8333, 0.8333, 0.5319], ["C", 0.6667, 1.0, 0.5319], ["C", 0.8333, 0.3333, 0.5319], ["C", 0.0, 0.6667, 0.5319], ["C", 0.0, 0.1667, 0.5319], ["Si", 0.1667, 0.5, 0.4904], ["Si", 0.3333, 0.8333, 0.4904], ["Si", 0.1667, 1.0, 0.4904], ["Si", 0.3333, 0.3333, 0.4904], ["Si", 0.5, 0.6667, 0.4904], ["Si", 0.5, 0.1667, 0.4904], ["Si", 0.6667, 0.5, 0.4904], ["Si", 0.8333, 0.8333, 0.4904], ["Si", 0.6667, 1.0, 0.4904], ["Si", 0.8333, 0.3333, 0.4904], ["Si", 0.0, 0.6667, 0.4904], ["Si", 0.0, 0.1667, 0.4904], ["C", 0.1667, 0.6667, 0.4766], ["C", 0.3333, 0.0, 0.4766], ["C", 0.1667, 0.1667, 0.4766], ["C", 0.3333, 0.5, 0.4766], ["C", 0.5, 0.8333, 0.4766], ["C", 0.5, 0.3333, 0.4766], ["C", 0.6667, 0.6667, 0.4766], ["C", 0.8333, 0.0, 0.4766], ["C", 0.6667, 0.1667, 0.4766], ["C", 0.8333, 0.5, 0.4766], ["C", 0.0, 0.8333, 0.4766], ["C", 0.0, 0.3333, 0.4766], ["Si", 0.1667, 0.6667, 0.4352], ["Si", 0.3333, 0.0, 0.4352], ["Si", 0.1667, 0.1667, 0.4352], ["Si", 0.3333, 0.5, 0.4352], ["Si", 0.5, 0.8333, 0.4352], ["Si", 0.5, 0.3333, 0.4352], ["Si", 0.6667, 0.6667, 0.4352], ["Si", 0.8333, 0.0, 0.4352], ["Si", 0.6667, 0.1667, 0.4352], ["Si", 0.8333, 0.5, 0.4352], ["Si", 0.0, 0.8333, 0.4352], ["Si", 0.0, 0.3333, 0.4352], ["C", 1.0, 0.5, 0.4215], ["C", 0.1667, 0.8333, 0.4215], ["C", 0.0, 0.0, 0.4215], ["C", 0.1667, 0.3333, 0.4215], ["C", 0.3333, 0.6667, 0.4215], ["C", 0.3333, 0.1667, 0.4215], ["C", 0.5, 0.5, 0.4215], ["C", 0.6667, 0.8333, 0.4215], ["C", 0.5, 1.0, 0.4215], ["C", 0.6667, 0.3333, 0.4215], ["C", 0.8333, 0.6667, 0.4215], ["C", 0.8333, 0.1667, 0.4215], ["Si", 1.0, 0.5, 0.38], ["Si", 0.1667, 0.8333, 0.38], ["Si", 0.0, 0.0, 0.38], ["Si", 0.1667, 0.3333, 0.38], ["Si", 0.3333, 0.6667, 0.38], ["Si", 0.3333, 0.1667, 0.38], ["Si", 0.5, 0.5, 0.38], ["Si", 0.6667, 0.8333, 0.38], ["Si", 0.5, 1.0, 0.38], ["Si", 0.6667, 0.3333, 0.38], ["Si", 0.8333, 0.6667, 0.38], ["Si", 0.8333, 0.1667, 0.38], ["C", 0.1667, 0.6667, 0.3662], ["C", 0.3333, 0.0, 0.3662], ["C", 0.1667, 0.1667, 0.3662], ["C", 0.3333, 0.5, 0.3662], ["C", 0.5, 0.8333, 0.3662], ["C", 0.5, 0.3333, 0.3662], ["C", 0.6667, 0.6667, 0.3662], ["C", 0.8333, 0.0, 0.3662], ["C", 0.6667, 0.1667, 0.3662], ["C", 0.8333, 0.5, 0.3662], ["C", 0.0, 0.8333, 0.3662], ["C", 0.0, 0.3333, 0.3662], ["H", 0.1667, 0.6667, 0.3427], ["H", 0.3333, 0.0, 0.3427], ["H", 0.1667, 0.1667, 0.3427], ["H", 0.3333, 0.5, 0.3427], ["H", 0.5, 0.8333, 0.3427], ["H", 0.5, 0.3333, 0.3427], ["H", 0.6667, 0.6667, 0.3427], ["H", 0.8333, 0.0, 0.3427], ["H", 0.6667, 0.1667, 0.3427], ["H", 0.8333, 0.5, 0.3427], ["H", 0.0, 0.8333, 0.3427], ["H", 0.0, 0.3333, 0.3427], ["Si", 0.0032, 0.4994, 0.9988], ["Si", 0.1663, 0.8317, 0.0003], ["Si", 0.0012, 0.0006, 0.0001], ["Si", 0.1669, 0.3344, 0.9992], ["Si", 0.3382, 0.6667, 0.9989], ["Si", 0.3331, 0.165, 0.0011], ["Si", 0.4979, 0.498, 0.9991], ["Si", 0.6677, 0.8323, 0.9993], ["Si", 0.5005, 0.0003, 0.9986], ["Si", 0.6615, 0.3295, 0.9979], ["Si", 0.8314, 0.6667, 0.9999], ["Si", 0.8326, 0.1678, 0.0009], ["C", 0.1686, 0.666, 0.0127], ["C", 0.3324, 0.9972, 0.0139], ["C", 0.1665, 0.1672, 0.0135], ["C", 0.3331, 0.4994, 0.0138], ["C", 0.5023, 0.8345, 0.0129], ["C", 0.499, 0.3327, 0.0136], ["C", 0.6661, 0.6656, 0.0136], ["C", 0.8338, 0.9993, 0.0133], ["C", 0.665, 0.1665, 0.0138], ["C", 0.8335, 0.4984, 0.0116], ["C", 0.9998, 0.8325, 0.014], ["C", 0.0011, 0.3349, 0.0137], ["Si", 0.1671, 0.6664, 0.0547], ["Si", 0.3333, 0.9993, 0.0551], ["Si", 0.1667, 0.1671, 0.055], ["Si", 0.3333, 0.4999, 0.0548], ["Si", 0.5005, 0.8337, 0.0546], ["Si", 0.5, 0.3334, 0.0549], ["Si", 0.6664, 0.6664, 0.0549], ["Si", 0.8331, 0.9995, 0.055], ["Si", 0.6659, 0.1667, 0.0548], ["Si", 0.8332, 0.4993, 0.0543], ["Si", 1.0, 0.8333, 0.0552], ["Si", 0.0005, 0.3344, 0.055], ["C", 0.1667, 0.5, 0.0689], ["C", 0.3333, 0.8333, 0.0689], ["C", 0.1667, 1.0, 0.0689], ["C", 0.3333, 0.3333, 0.0689], ["C", 0.5, 0.6667, 0.0689], ["C", 0.5, 0.1667, 0.0689], ["C", 0.6667, 0.5, 0.0689], ["C", 0.8333, 0.8333, 0.0689], ["C", 0.6667, 1.0, 0.0689], ["C", 0.8333, 0.3333, 0.0689], ["C", 0.0, 0.6667, 0.0689], ["C", 0.0, 0.1667, 0.0689], ["Si", 0.1667, 0.5, 0.1104], ["Si", 0.3333, 0.8333, 0.1104], ["Si", 0.1667, 1.0, 0.1104], ["Si", 0.3333, 0.3333, 0.1104], ["Si", 0.5, 0.6667, 0.1104], ["Si", 0.5, 0.1667, 0.1104], ["Si", 0.6667, 0.5, 0.1104], ["Si", 0.8333, 0.8333, 0.1104], ["Si", 0.6667, 1.0, 0.1104], ["Si", 0.8333, 0.3333, 0.1104], ["Si", 0.0, 0.6667, 0.1104], ["Si", 0.0, 0.1667, 0.1104], ["C", 0.1667, 0.6667, 0.1242], ["C", 0.3333, 0.0, 0.1242], ["C", 0.1667, 0.1667, 0.1242], ["C", 0.3333, 0.5, 0.1242], ["C", 0.5, 0.8333, 0.1242], ["C", 0.5, 0.3333, 0.1242], ["C", 0.6667, 0.6667, 0.1242], ["C", 0.8333, 0.0, 0.1242], ["C", 0.6667, 0.1667, 0.1242], ["C", 0.8333, 0.5, 0.1242], ["C", 0.0, 0.8333, 0.1242], ["C", 0.0, 0.3333, 0.1242], ["Si", 0.1667, 0.6667, 0.1656], ["Si", 0.3333, 0.0, 0.1656], ["Si", 0.1667, 0.1667, 0.1656], ["Si", 0.3333, 0.5, 0.1656], ["Si", 0.5, 0.8333, 0.1656], ["Si", 0.5, 0.3333, 0.1656], ["Si", 0.6667, 0.6667, 0.1656], ["Si", 0.8333, 0.0, 0.1656], ["Si", 0.6667, 0.1667, 0.1656], ["Si", 0.8333, 0.5, 0.1656], ["Si", 0.0, 0.8333, 0.1656], ["Si", 0.0, 0.3333, 0.1656], ["C", 1.0, 0.5, 0.1793], ["C", 0.1667, 0.8333, 0.1793], ["C", 0.0, 0.0, 0.1793], ["C", 0.1667, 0.3333, 0.1793], ["C", 0.3333, 0.6667, 0.1793], ["C", 0.3333, 0.1667, 0.1793], ["C", 0.5, 0.5, 0.1793], ["C", 0.6667, 0.8333, 0.1793], ["C", 0.5, 1.0, 0.1793], ["C", 0.6667, 0.3333, 0.1793], ["C", 0.8333, 0.6667, 0.1793], ["C", 0.8333, 0.1667, 0.1793], ["Si", 1.0, 0.5, 0.2208], ["Si", 0.1667, 0.8333, 0.2208], ["Si", 0.0, 0.0, 0.2208], ["Si", 0.1667, 0.3333, 0.2208], ["Si", 0.3333, 0.6667, 0.2208], ["Si", 0.3333, 0.1667, 0.2208], ["Si", 0.5, 0.5, 0.2208], ["Si", 0.6667, 0.8333, 0.2208], ["Si", 0.5, 1.0, 0.2208], ["Si", 0.6667, 0.3333, 0.2208], ["Si", 0.8333, 0.6667, 0.2208], ["Si", 0.8333, 0.1667, 0.2208], ["C", 0.1667, 0.6667, 0.2346], ["C", 0.3333, 0.0, 0.2346], ["C", 0.1667, 0.1667, 0.2346], ["C", 0.3333, 0.5, 0.2346], ["C", 0.5, 0.8333, 0.2346], ["C", 0.5, 0.3333, 0.2346], ["C", 0.6667, 0.6667, 0.2346], ["C", 0.8333, 0.0, 0.2346], ["C", 0.6667, 0.1667, 0.2346], ["C", 0.8333, 0.5, 0.2346], ["C", 0.0, 0.8333, 0.2346], ["C", 0.0, 0.3333, 0.2346], ["H", 0.1667, 0.6667, 0.2581], ["H", 0.3333, 0.0, 0.2581], ["H", 0.1667, 0.1667, 0.2581], ["H", 0.3333, 0.5, 0.2581], ["H", 0.5, 0.8333, 0.2581], ["H", 0.5, 0.3333, 0.2581], ["H", 0.6667, 0.6667, 0.2581], ["H", 0.8333, 0.0, 0.2581], ["H", 0.6667, 0.1667, 0.2581], ["H", 0.8333, 0.5, 0.2581], ["H", 0.0, 0.8333, 0.2581], ["H", 0.0, 0.3333, 0.2581], ["O", 0.9448, 0.5867, 0.9059], ["O", 0.0034, 0.5014, 0.6358], ["Ga", 0.5881, 0.9772, 0.7733], ["O", 0.7468, 0.9885, 0.7927], ["O", 0.7591, 0.6281, 0.7537], ["Sc", 0.2949, 0.9072, 0.7493], ["Ga", 0.4218, 0.0147, 0.8184], ["O", 0.9752, 0.2955, 0.8091], ["O", 0.0817, 0.6823, 0.8295], ["O", 0.7238, 0.3205, 0.743], ["Ga", 0.8213, 0.8449, 0.938], ["O", 0.0762, 0.8354, 0.7443], ["O", 0.6438, 0.6874, 0.9142], ["O", 0.9941, 0.8471, 0.9211], ["Ga", 0.8789, 0.0104, 0.7024], ["Ga", 0.7854, 0.1281, 0.93], ["Ga", 0.999, 0.7655, 0.8856], ["Ga", 0.2024, 0.5796, 0.7208], ["O", 0.8427, 0.1807, 0.9661], ["O", 0.3253, 0.1697, 0.6387], ["O", 0.3138, 0.6632, 0.6376], ["O", 0.1944, 0.8373, 0.8794], ["O", 0.3079, 0.33, 0.8068], ["O", 0.3288, 0.1487, 0.9652], ["O", 0.6791, 0.9765, 0.6924], ["O", 0.6546, 0.4204, 0.8803], ["Ga", 0.2462, 0.7365, 0.8534], ["O", 0.1932, 0.5429, 0.853], ["Ga", 0.7872, 0.1416, 0.8213], ["O", 0.1662, 0.3515, 0.6382], ["O", 0.3372, 0.3785, 0.689], ["O", 0.8332, 0.8253, 0.6851], ["Sc", 0.9812, 0.3289, 0.6637], ["O", 0.0335, 0.7204, 0.6836], ["Ga", 0.9834, 0.8363, 0.6597], ["O", 0.005, 0.9904, 0.6371], ["Sc", 0.9244, 0.6709, 0.7224], ["O", 0.6421, 0.3194, 0.9626], ["O", 0.665, 0.8341, 0.6367], ["Sc", 0.4846, 0.4966, 0.7178], ["O", 0.9424, 0.2201, 0.7042], ["Ga", 0.3908, 0.6574, 0.7746], ["O", 0.0828, 0.0571, 0.6963], ["Ga", 0.3283, 0.2133, 0.777], ["Ga", 0.5019, 0.1566, 0.9418], ["Ga", 0.4756, 0.4924, 0.8198], ["O", 0.7681, 0.277, 0.8518], ["O", 0.3217, 0.0809, 0.915], ["O", 0.3012, 0.5373, 0.9144], ["O", 0.3867, 0.8286, 0.7802], ["Ga", 0.8748, 0.3366, 0.7211], ["O", 0.4174, 0.8732, 0.8405], ["O", 0.8288, 0.1588, 0.6372], ["Sc", 0.9994, 0.1475, 0.8847], ["Ga", 0.6678, 0.6813, 0.6639], ["O", 0.8376, 0.6764, 0.9634], ["O", 0.8943, 0.8238, 0.8065], ["O", 0.3469, 0.6647, 0.9633], ["Ga", 0.5169, 0.8244, 0.7113], ["O", 0.0163, 0.527, 0.7329], ["O", 0.9669, 0.3084, 0.9101], ["O", 0.523, 0.0341, 0.7406], ["O", 0.5022, 0.6657, 0.6883], ["Ga", 0.0936, 0.0224, 0.7367], ["Sc", 0.8102, 0.3662, 0.8936], ["Ga", 0.9087, 0.6678, 0.8189], ["Ga", 0.2695, 0.0438, 0.8761], ["O", 0.5091, 0.9996, 0.6372], ["O", 0.4993, 0.0068, 0.963], ["O", 0.6054, 0.4232, 0.8167], ["O", 0.6592, 0.1821, 0.9143], ["O", 0.8232, 0.6792, 0.637], ["O", 0.4786, 0.5429, 0.8593], ["Sc", 0.7532, 0.8159, 0.7707], ["Ga", 0.645, 0.5878, 0.8817], ["O", 0.6639, 0.342, 0.6357], ["O", 0.1688, 0.5241, 0.6817], ["O", 0.3346, 0.5408, 0.7398], ["O", 0.8367, 0.3778, 0.6839], ["O", 0.4995, 0.531, 0.638], ["Sc", 0.6988, 0.4425, 0.7741], ["Ga", 0.1247, 0.4372, 0.937], ["O", 0.8784, 0.5043, 0.7994], ["O", 0.6689, 0.5378, 0.6911], ["O", 0.0059, 0.995, 0.9638], ["O", 0.4892, 0.3435, 0.7539], ["Ga", 0.6609, 0.9948, 0.6533], ["O", 0.1531, 0.8267, 0.9632], ["Ga", 0.1402, 0.3182, 0.7894], ["O", 0.6126, 0.1266, 0.8039], ["Ga", 0.1389, 0.6637, 0.658], ["O", 0.1611, 0.3343, 0.9636], ["O", 0.8367, 0.714, 0.8596], ["O", 0.5095, 0.2355, 0.6919], ["Ga", 0.2883, 0.4716, 0.876], ["O", 0.8451, 0.0067, 0.9148], ["O", 0.0681, 0.9884, 0.8672], ["Ga", 0.0504, 0.5004, 0.8143], ["Ga", 0.9089, 0.9169, 0.8412], ["O", 0.1989, 0.518, 0.7891], ["O", 0.1994, 0.2779, 0.8781], ["O", 0.8625, 0.0562, 0.8489], ["Ga", 0.6718, 0.3816, 0.6736], ["O", 0.5832, 0.8107, 0.7479], ["O", 0.6695, 0.8246, 0.963], ["O", 0.1512, 0.8219, 0.6361], ["O", 0.0187, 0.5141, 0.961], ["Ga", 0.3321, 0.513, 0.6608], ["Ga", 0.1695, 0.9975, 0.944], ["Ga", 0.6069, 0.3027, 0.8464], ["O", 0.1475, 0.1826, 0.7643], ["Ga", 0.4748, 0.6285, 0.9409], ["O", 0.3029, 0.0905, 0.7302], ["Ga", 0.5225, 0.2016, 0.7306], ["Ga", 0.9853, 0.6639, 0.944], ["O", 0.3235, 0.7801, 0.7164], ["Sc", 0.2945, 0.1757, 0.681], ["O", 0.4963, 0.5005, 0.9638], ["O", 0.3216, 0.0438, 0.7882], ["O", 0.8904, 0.9537, 0.7407], ["O", 0.4174, 0.1413, 0.8488], ["O", 0.5354, 0.6427, 0.7943]]}, "structure_after_r2scan": {"lattice_angstrom": [[9.228, 5.328, 0.0], [-9.228, 5.328, 0.0], [0.0, 0.0, 45.611]], "sites_fractional": [["Si", 0.9988, 0.5004, 0.6], ["Si", 0.1648, 0.8329, 0.6002], ["Si", 0.002, 0.9986, 0.6019], ["Si", 0.167, 0.3344, 0.6014], ["Si", 0.3312, 0.6677, 0.601], ["Si", 0.3325, 0.1675, 0.6029], ["Si", 0.4999, 0.5031, 0.6013], ["Si", 0.666, 0.8315, 0.6], ["Si", 0.5003, 0.0003, 0.6018], ["Si", 0.6656, 0.335, 0.6014], ["Si", 0.8321, 0.6675, 0.6008], ["Si", 0.8319, 0.1651, 0.6001], ["C", 0.166, 0.6671, 0.5868], ["C", 0.3334, 0.0007, 0.5883], ["C", 0.1664, 0.1677, 0.5881], ["C", 0.3327, 0.5011, 0.5876], ["C", 0.4991, 0.833, 0.5874], ["C", 0.4985, 0.3348, 0.5881], ["C", 0.6661, 0.6662, 0.5869], ["C", 0.8338, 0.9993, 0.5875], ["C", 0.6662, 0.1674, 0.5874], ["C", 0.8329, 0.5012, 0.5873], ["C", 0.9991, 0.8327, 0.5868], ["C", 0.999, 0.3325, 0.5875], ["Si", 0.1666, 0.6669, 0.5455], ["Si", 0.3336, 0.0004, 0.5463], ["Si", 0.1667, 0.1669, 0.5463], ["Si", 0.3333, 0.5, 0.5459], ["Si", 0.4995, 0.8331, 0.5458], ["Si", 0.4993, 0.3335, 0.5463], ["Si", 0.6665, 0.6663, 0.5455], ["Si", 0.8336, 0.9998, 0.5458], ["Si", 0.6663, 0.1667, 0.5459], ["Si", 0.8332, 0.5004, 0.5458], ["Si", 0.9997, 0.8331, 0.5456], ["Si", 0.9996, 0.3328, 0.5457], ["C", 0.1667, 0.5, 0.5319], ["C", 0.3333, 0.8333, 0.5319], ["C", 0.1667, 1.0, 0.5319], ["C", 0.3333, 0.3333, 0.5319], ["C", 0.5, 0.6667, 0.5319], ["C", 0.5, 0.1667, 0.5319], ["C", 0.6667, 0.5, 0.5319], ["C", 0.8333, 0.8333, 0.5319], ["C", 0.6667, 1.0, 0.5319], ["C", 0.8333, 0.3333, 0.5319], ["C", 0.0, 0.6667, 0.5319], ["C", 0.0, 0.1667, 0.5319], ["Si", 0.1667, 0.5, 0.4904], ["Si", 0.3333, 0.8333, 0.4904], ["Si", 0.1667, 1.0, 0.4904], ["Si", 0.3333, 0.3333, 0.4904], ["Si", 0.5, 0.6667, 0.4904], ["Si", 0.5, 0.1667, 0.4904], ["Si", 0.6667, 0.5, 0.4904], ["Si", 0.8333, 0.8333, 0.4904], ["Si", 0.6667, 1.0, 0.4904], ["Si", 0.8333, 0.3333, 0.4904], ["Si", 0.0, 0.6667, 0.4904], ["Si", 0.0, 0.1667, 0.4904], ["C", 0.1667, 0.6667, 0.4766], ["C", 0.3333, 0.0, 0.4766], ["C", 0.1667, 0.1667, 0.4766], ["C", 0.3333, 0.5, 0.4766], ["C", 0.5, 0.8333, 0.4766], ["C", 0.5, 0.3333, 0.4766], ["C", 0.6667, 0.6667, 0.4766], ["C", 0.8333, 0.0, 0.4766], ["C", 0.6667, 0.1667, 0.4766], ["C", 0.8333, 0.5, 0.4766], ["C", 0.0, 0.8333, 0.4766], ["C", 0.0, 0.3333, 0.4766], ["Si", 0.1667, 0.6667, 0.4352], ["Si", 0.3333, 0.0, 0.4352], ["Si", 0.1667, 0.1667, 0.4352], ["Si", 0.3333, 0.5, 0.4352], ["Si", 0.5, 0.8333, 0.4352], ["Si", 0.5, 0.3333, 0.4352], ["Si", 0.6667, 0.6667, 0.4352], ["Si", 0.8333, 0.0, 0.4352], ["Si", 0.6667, 0.1667, 0.4352], ["Si", 0.8333, 0.5, 0.4352], ["Si", 0.0, 0.8333, 0.4352], ["Si", 0.0, 0.3333, 0.4352], ["C", 1.0, 0.5, 0.4215], ["C", 0.1667, 0.8333, 0.4215], ["C", 0.0, 0.0, 0.4215], ["C", 0.1667, 0.3333, 0.4215], ["C", 0.3333, 0.6667, 0.4215], ["C", 0.3333, 0.1667, 0.4215], ["C", 0.5, 0.5, 0.4215], ["C", 0.6667, 0.8333, 0.4215], ["C", 0.5, 1.0, 0.4215], ["C", 0.6667, 0.3333, 0.4215], ["C", 0.8333, 0.6667, 0.4215], ["C", 0.8333, 0.1667, 0.4215], ["Si", 1.0, 0.5, 0.38], ["Si", 0.1667, 0.8333, 0.38], ["Si", 0.0, 0.0, 0.38], ["Si", 0.1667, 0.3333, 0.38], ["Si", 0.3333, 0.6667, 0.38], ["Si", 0.3333, 0.1667, 0.38], ["Si", 0.5, 0.5, 0.38], ["Si", 0.6667, 0.8333, 0.38], ["Si", 0.5, 1.0, 0.38], ["Si", 0.6667, 0.3333, 0.38], ["Si", 0.8333, 0.6667, 0.38], ["Si", 0.8333, 0.1667, 0.38], ["C", 0.1667, 0.6667, 0.3662], ["C", 0.3333, 0.0, 0.3662], ["C", 0.1667, 0.1667, 0.3662], ["C", 0.3333, 0.5, 0.3662], ["C", 0.5, 0.8333, 0.3662], ["C", 0.5, 0.3333, 0.3662], ["C", 0.6667, 0.6667, 0.3662], ["C", 0.8333, 0.0, 0.3662], ["C", 0.6667, 0.1667, 0.3662], ["C", 0.8333, 0.5, 0.3662], ["C", 0.0, 0.8333, 0.3662], ["C", 0.0, 0.3333, 0.3662], ["H", 0.1667, 0.6667, 0.3427], ["H", 0.3333, 0.0, 0.3427], ["H", 0.1667, 0.1667, 0.3427], ["H", 0.3333, 0.5, 0.3427], ["H", 0.5, 0.8333, 0.3427], ["H", 0.5, 0.3333, 0.3427], ["H", 0.6667, 0.6667, 0.3427], ["H", 0.8333, 0.0, 0.3427], ["H", 0.6667, 0.1667, 0.3427], ["H", 0.8333, 0.5, 0.3427], ["H", 0.0, 0.8333, 0.3427], ["H", 0.0, 0.3333, 0.3427], ["Si", 0.0029, 0.4993, 0.9995], ["Si", 0.1665, 0.8319, 0.0009], ["Si", 0.0007, 0.9995, 0.0002], ["Si", 0.1658, 0.333, 0.9996], ["Si", 0.3372, 0.6665, 0.0009], ["Si", 0.3329, 0.1649, 0.0008], ["Si", 0.4973, 0.4974, 0.9995], ["Si", 0.667, 0.8316, 0.9998], ["Si", 0.4994, 0.9998, 0.999], ["Si", 0.661, 0.3287, 0.998], ["Si", 0.8314, 0.6664, 0.0001], ["Si", 0.8312, 0.1663, 0.0], ["C", 0.1683, 0.666, 0.0134], ["C", 0.3323, 0.9976, 0.0141], ["C", 0.1662, 0.1665, 0.0133], ["C", 0.3324, 0.4986, 0.0143], ["C", 0.5019, 0.8341, 0.0131], ["C", 0.4986, 0.3324, 0.0136], ["C", 0.6657, 0.665, 0.0136], ["C", 0.8332, 0.9987, 0.0131], ["C", 0.665, 0.1658, 0.0137], ["C", 0.8331, 0.4981, 0.0115], ["C", 0.9994, 0.8319, 0.0141], ["C", 0.9995, 0.3333, 0.0135], ["Si", 0.167, 0.6664, 0.0552], ["Si", 0.3333, 0.9995, 0.0552], ["Si", 0.1666, 0.1669, 0.055], ["Si", 0.3331, 0.4994, 0.0552], ["Si", 0.5006, 0.8337, 0.0549], ["Si", 0.4997, 0.3331, 0.0549], ["Si", 0.6664, 0.6663, 0.055], ["Si", 0.833, 0.9994, 0.0549], ["Si", 0.666, 0.1666, 0.0548], ["Si", 0.833, 0.499, 0.0544], ["Si", 0.9998, 0.8332, 0.0553], ["Si", 0.9999, 0.3338, 0.055], ["C", 0.1667, 0.5, 0.0689], ["C", 0.3333, 0.8333, 0.0689], ["C", 0.1667, 1.0, 0.0689], ["C", 0.3333, 0.3333, 0.0689], ["C", 0.5, 0.6667, 0.0689], ["C", 0.5, 0.1667, 0.0689], ["C", 0.6667, 0.5, 0.0689], ["C", 0.8333, 0.8333, 0.0689], ["C", 0.6667, 1.0, 0.0689], ["C", 0.8333, 0.3333, 0.0689], ["C", 0.0, 0.6667, 0.0689], ["C", 0.0, 0.1667, 0.0689], ["Si", 0.1667, 0.5, 0.1104], ["Si", 0.3333, 0.8333, 0.1104], ["Si", 0.1667, 1.0, 0.1104], ["Si", 0.3333, 0.3333, 0.1104], ["Si", 0.5, 0.6667, 0.1104], ["Si", 0.5, 0.1667, 0.1104], ["Si", 0.6667, 0.5, 0.1104], ["Si", 0.8333, 0.8333, 0.1104], ["Si", 0.6667, 1.0, 0.1104], ["Si", 0.8333, 0.3333, 0.1104], ["Si", 0.0, 0.6667, 0.1104], ["Si", 0.0, 0.1667, 0.1104], ["C", 0.1667, 0.6667, 0.1242], ["C", 0.3333, 0.0, 0.1242], ["C", 0.1667, 0.1667, 0.1242], ["C", 0.3333, 0.5, 0.1242], ["C", 0.5, 0.8333, 0.1242], ["C", 0.5, 0.3333, 0.1242], ["C", 0.6667, 0.6667, 0.1242], ["C", 0.8333, 0.0, 0.1242], ["C", 0.6667, 0.1667, 0.1242], ["C", 0.8333, 0.5, 0.1242], ["C", 0.0, 0.8333, 0.1242], ["C", 0.0, 0.3333, 0.1242], ["Si", 0.1667, 0.6667, 0.1656], ["Si", 0.3333, 0.0, 0.1656], ["Si", 0.1667, 0.1667, 0.1656], ["Si", 0.3333, 0.5, 0.1656], ["Si", 0.5, 0.8333, 0.1656], ["Si", 0.5, 0.3333, 0.1656], ["Si", 0.6667, 0.6667, 0.1656], ["Si", 0.8333, 0.0, 0.1656], ["Si", 0.6667, 0.1667, 0.1656], ["Si", 0.8333, 0.5, 0.1656], ["Si", 0.0, 0.8333, 0.1656], ["Si", 0.0, 0.3333, 0.1656], ["C", 1.0, 0.5, 0.1793], ["C", 0.1667, 0.8333, 0.1793], ["C", 0.0, 0.0, 0.1793], ["C", 0.1667, 0.3333, 0.1793], ["C", 0.3333, 0.6667, 0.1793], ["C", 0.3333, 0.1667, 0.1793], ["C", 0.5, 0.5, 0.1793], ["C", 0.6667, 0.8333, 0.1793], ["C", 0.5, 1.0, 0.1793], ["C", 0.6667, 0.3333, 0.1793], ["C", 0.8333, 0.6667, 0.1793], ["C", 0.8333, 0.1667, 0.1793], ["Si", 1.0, 0.5, 0.2208], ["Si", 0.1667, 0.8333, 0.2208], ["Si", 0.0, 0.0, 0.2208], ["Si", 0.1667, 0.3333, 0.2208], ["Si", 0.3333, 0.6667, 0.2208], ["Si", 0.3333, 0.1667, 0.2208], ["Si", 0.5, 0.5, 0.2208], ["Si", 0.6667, 0.8333, 0.2208], ["Si", 0.5, 1.0, 0.2208], ["Si", 0.6667, 0.3333, 0.2208], ["Si", 0.8333, 0.6667, 0.2208], ["Si", 0.8333, 0.1667, 0.2208], ["C", 0.1667, 0.6667, 0.2346], ["C", 0.3333, 0.0, 0.2346], ["C", 0.1667, 0.1667, 0.2346], ["C", 0.3333, 0.5, 0.2346], ["C", 0.5, 0.8333, 0.2346], ["C", 0.5, 0.3333, 0.2346], ["C", 0.6667, 0.6667, 0.2346], ["C", 0.8333, 0.0, 0.2346], ["C", 0.6667, 0.1667, 0.2346], ["C", 0.8333, 0.5, 0.2346], ["C", 0.0, 0.8333, 0.2346], ["C", 0.0, 0.3333, 0.2346], ["H", 0.1667, 0.6667, 0.2581], ["H", 0.3333, 0.0, 0.2581], ["H", 0.1667, 0.1667, 0.2581], ["H", 0.3333, 0.5, 0.2581], ["H", 0.5, 0.8333, 0.2581], ["H", 0.5, 0.3333, 0.2581], ["H", 0.6667, 0.6667, 0.2581], ["H", 0.8333, 0.0, 0.2581], ["H", 0.6667, 0.1667, 0.2581], ["H", 0.8333, 0.5, 0.2581], ["H", 0.0, 0.8333, 0.2581], ["H", 0.0, 0.3333, 0.2581], ["O", 0.9473, 0.5836, 0.9068], ["O", 0.006, 0.4999, 0.6363], ["Ga", 0.6042, 0.974, 0.7737], ["O", 0.7633, 0.9863, 0.7921], ["O", 0.8098, 0.629, 0.7619], ["Sc", 0.3127, 0.9, 0.7521], ["Ga", 0.4446, 0.0228, 0.8201], ["O", 0.9905, 0.2911, 0.81], ["O", 0.137, 0.711, 0.8148], ["O", 0.7378, 0.3154, 0.7438], ["Ga", 0.8292, 0.8475, 0.9383], ["O", 0.0906, 0.8227, 0.7498], ["O", 0.6547, 0.6897, 0.9151], ["O", 0.002, 0.8449, 0.9213], ["Ga", 0.89, 0.0041, 0.7024], ["Ga", 0.79, 0.1279, 0.9282], ["Ga", 0.9942, 0.7563, 0.8861], ["Ga", 0.217, 0.5719, 0.7207], ["O", 0.837, 0.173, 0.9652], ["O", 0.3294, 0.1671, 0.6383], ["O", 0.3159, 0.6612, 0.6376], ["O", 0.1829, 0.8288, 0.8737], ["O", 0.3205, 0.3219, 0.8075], ["O", 0.3291, 0.1488, 0.9648], ["O", 0.6842, 0.9719, 0.6925], ["O", 0.6573, 0.4243, 0.8812], ["Ga", 0.2554, 0.7463, 0.8482], ["O", 0.1918, 0.5503, 0.8518], ["Ga", 0.8008, 0.1419, 0.8226], ["O", 0.1682, 0.3496, 0.6378], ["O", 0.3366, 0.3678, 0.6875], ["O", 0.8368, 0.8258, 0.6837], ["Sc", 0.9868, 0.3266, 0.6628], ["O", 0.0427, 0.7196, 0.6852], ["Ga", 0.9879, 0.8327, 0.6597], ["O", 0.0085, 0.9884, 0.6373], ["Sc", 0.9478, 0.6571, 0.725], ["O", 0.6422, 0.3183, 0.9627], ["O", 0.6659, 0.8313, 0.6366], ["Sc", 0.4859, 0.4804, 0.7157], ["O", 0.9491, 0.2114, 0.7035], ["Ga", 0.4099, 0.6491, 0.7738], ["O", 0.0948, 0.0444, 0.697], ["Ga", 0.3446, 0.2093, 0.7777], ["Ga", 0.5048, 0.1532, 0.942], ["Ga", 0.4863, 0.4866, 0.8205], ["O", 0.7674, 0.2701, 0.8523], ["O", 0.3193, 0.0692, 0.9146], ["O", 0.3236, 0.56, 0.9142], ["O", 0.4094, 0.8213, 0.7809], ["Ga", 0.8845, 0.3272, 0.7213], ["O", 0.4379, 0.8805, 0.842], ["O", 0.8314, 0.1577, 0.6374], ["Sc", 0.0017, 0.149, 0.8845], ["Ga", 0.6723, 0.6796, 0.6631], ["O", 0.8382, 0.6765, 0.9635], ["O", 0.9173, 0.832, 0.8067], ["O", 0.3444, 0.6612, 0.9643], ["Ga", 0.5282, 0.8164, 0.7114], ["O", 0.0309, 0.5168, 0.7338], ["O", 0.9419, 0.2834, 0.9049], ["O", 0.5371, 0.0301, 0.7413], ["O", 0.506, 0.6573, 0.6877], ["Ga", 0.1076, 0.0126, 0.7376], ["Sc", 0.8122, 0.3612, 0.8946], ["Ga", 0.971, 0.6974, 0.7994], ["Ga", 0.2676, 0.0375, 0.8758], ["O", 0.5119, 0.997, 0.6376], ["O", 0.4933, 0.0006, 0.9635], ["O", 0.6069, 0.4072, 0.8171], ["O", 0.6531, 0.1761, 0.9146], ["O", 0.8256, 0.676, 0.6372], ["O", 0.4827, 0.5466, 0.859], ["Sc", 0.7682, 0.8142, 0.7721], ["Ga", 0.6499, 0.5934, 0.8818], ["O", 0.6669, 0.3383, 0.6363], ["O", 0.1753, 0.5197, 0.6817], ["O", 0.3483, 0.5317, 0.7391], ["O", 0.8456, 0.3775, 0.6851], ["O", 0.5023, 0.5282, 0.6378], ["Sc", 0.7133, 0.4254, 0.7779], ["Ga", 0.1884, 0.4982, 0.9452], ["O", 0.9008, 0.4985, 0.8012], ["O", 0.6765, 0.5375, 0.6916], ["O", 0.0058, 0.9923, 0.9638], ["O", 0.5061, 0.3387, 0.7545], ["Ga", 0.6645, 0.9921, 0.6534], ["O", 0.1553, 0.8262, 0.9639], ["Ga", 0.1521, 0.3067, 0.7907], ["O", 0.6307, 0.1252, 0.8032], ["Ga", 0.1454, 0.6619, 0.658], ["O", 0.1627, 0.3388, 0.9638], ["O", 0.8329, 0.7282, 0.8641], ["O", 0.518, 0.2405, 0.6932], ["Ga", 0.2925, 0.4826, 0.8762], ["O", 0.8476, 0.0006, 0.9148], ["O", 0.0777, 0.9998, 0.8674], ["Ga", 0.0747, 0.501, 0.8137], ["Ga", 0.9142, 0.9076, 0.8429], ["O", 0.2188, 0.5072, 0.7887], ["O", 0.2007, 0.2908, 0.877], ["O", 0.8647, 0.0477, 0.8488], ["Ga", 0.6822, 0.3829, 0.6739], ["O", 0.5985, 0.7995, 0.7474], ["O", 0.666, 0.8203, 0.963], ["O", 0.15, 0.8177, 0.6365], ["O", 0.0276, 0.5207, 0.9617], ["Ga", 0.3354, 0.5083, 0.6598], ["Ga", 0.172, 0.9961, 0.9442], ["Ga", 0.6113, 0.3023, 0.8491], ["O", 0.1618, 0.174, 0.7648], ["Ga", 0.5018, 0.6462, 0.942], ["O", 0.3139, 0.0778, 0.7317], ["Ga", 0.5347, 0.1965, 0.7312], ["Ga", 0.9873, 0.6653, 0.9446], ["O", 0.3353, 0.7728, 0.7182], ["Sc", 0.3021, 0.1672, 0.6801], ["O", 0.4927, 0.5007, 0.9641], ["O", 0.342, 0.0426, 0.7894], ["O", 0.9046, 0.9416, 0.7404], ["O", 0.4235, 0.1382, 0.8501], ["O", 0.553, 0.6336, 0.7938]]}, "definitions": "The barrier for holes is the channel's valence edge less the insulator's, and that for electrons is the insulator's conduction edge less the channel's. By our own rule, the glass's valence edge passes over one filled level for every 20 anions, which in oxides usually puts it 0.2 to 0.7 eV under the highest, and with nitrogen can put it further. Its conduction edge passes over up to as many empty levels that are spread over fewer than ten atoms.", "run_times": ["r²SCAN and HSE06 on the channel's crystal (8 atoms): 8 s on 16 vCPUs (Intel Xeon).", "melt, quench and vibrations of the glass with PET-MAD, 6 runs (125 atoms): 1,047 to 1,181 s each on 4 vCPUs (Intel Xeon).", "r²SCAN relaxation of the glass in the DFT code, 6 runs (125 atoms): 151 to 430 s each on 16 vCPUs (AMD EPYC, Intel Xeon).", "levels of the glass in the DFT code, once with HSE06 and twice with dielectric-dependent PBE0, 6 runs (125 atoms): 502 to 1,189 s each on 16 vCPUs (AMD EPYC, Intel Xeon).", "melt and quench of the insulator on the channel with PET-MAD, 10 runs (290 atoms): 743 to 1,878 s each on 16 vCPUs (AMD EPYC, Intel Xeon).", "r²SCAN relaxation of the stack in the DFT code, 10 runs (386 atoms): 214 to 629 s each on 16 vCPUs (AMD EPYC, Intel Xeon)."]}